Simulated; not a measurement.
{"formula": "Zr5AlSb3", "space_group": "P6_3/mcm", "property": "Bader charges", "method": {"name": "r²SCAN, with Bader's analysis of the density", "program": "our DFT code", "known_error": "In our tests on over 100 crystals, our DFT code's and VASP's mean charges of an element differed by 0.01 e in the median, and by about 0.3 e at most, in perchlorates, where our DFT code's match a calculation with all the electrons."}, "notes": ["Sites are numbered by element in the order of the structure's list, and are given only where an element's atoms differ by 0.05 e or more.", "A Bader charge is not an oxidation state: in a salt it's usually smaller, and in an alloy it also counts how the atoms share the space.", "Our own script averages the atoms' charges, and gives any maximum of the density on a bond between two like atoms of a non-metal or metalloid to those atoms.", "Electrons between the atoms, as in an electride, count as an atom's unless the density has a maximum there.", "The values leave out spin–orbit coupling."], "values": {"mean_charges_e": {"Zr": 1.06, "Al": -0.74, "Sb": -1.53}, "charges_of_unlike_sites_e": {"Zr1": 0.96, "Zr2": 1.13}, "mean_basin_volumes_Å3": {"Zr": 16.8, "Al": 19.4, "Sb": 29.2}}, "structure": {"cell": {"a": 8.691, "c": 5.842}, "sites": [["Zr", "4d", "1/3", "2/3", 0], ["Zr", "6g", 0.2702, 0, 0.25], ["Al", "2b", 0, 0, 0], ["Sb", "6g", 0.6124, 0, 0.25]], "relaxed_in": "r²SCAN", "starting_structure": "a calculated one from the Materials Project"}, "ground_state": {"method": "r²SCAN", "program": "our DFT code", "energy_above_hull_meV_per_atom": 0, "magnetic_order": "none"}, "run_times": {"this_property": ["Our DFT code, r²SCAN single point with Bader charges (18 atoms, 324 k-points): 15 s on 16 vCPUs (AMD EPYC)."]}}